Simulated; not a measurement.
{"formula": "IrSb", "space_group": "P6_3/mmc", "property": "surface energy and work function", "of": {"face": "(1 0 -1 1)", "termination": "half a plane of Ir, with Sb at 1.23 Å beneath it as cut"}, "method": {"name": "r²SCAN on a slab", "program": "dft", "known_error": "In our r²SCAN tests, work functions were 0.2 eV too low on average and up to 0.7 (37 faces of 16 crystals), and five elements' mean surface energies within 21% of measurement; compounds' are untested."}, "notes": ["The surface stress is rough: in our test on one face of a metal, it went from 0.8 to 1.9 N/m with the mesh and the thickness.", "The cut leaves half of one plane on each side, and a face that ends in a whole plane can have very different values.", "The cut breaks 18.9 Ir–Sb (2.71 Å) and 3.8 Ir–Ir (2.78 Å) bonds per nm², for the two new faces together.", "The slab is bare and stoichiometric. A learned potential (PET-OMat) chose its cut and starting positions, from which r²SCAN relaxed it. A reconstruction may have been missed, and no other thickness was tried.", "The values leave out spin–orbit coupling."], "caution": "Some of these results are doubtful; see the notes after them.", "values": {"surface_energy_J_per_m2": 1.06, "work_function_eV": 4.54, "tensile_surface_stress_averaged_over_directions_N_per_m": 0.9, "outer_atoms_move_out_from_slab_middle_A": {"Ir": -2.4}}, "structure": {"cell": {"a": 4.029, "c": 5.561}, "sites": [["Ir", "2a", 0, 0, 0], ["Sb", "2c", "1/3", "2/3", 0.25]], "relaxed_in": "r²SCAN", "starting_structure": "a calculated one from the Materials Project", "slab": {"atoms": 40, "thickness_A": 14.8, "surface_cell": {"a": 6.87, "b": 8.06, "gamma": 107.1}}}, "ground_state": {"method": "r²SCAN", "program": "dft", "energy_above_hull_meV_per_atom": 95, "magnetic_order": "none"}, "notes_on_the_results": {"notes": ["Relaxing forms new Ir–Sb bonds of 2.52 Å in place of severed ones.", "It moves Ir atoms by up to 2.5 Å, so the values are of a face that has rearranged, and may no longer end as it was cut.", "Another cut of this face gives 1.31 J/m², as the mean of its two sides."]}, "run_times": {"this_property": ["The learned potential PET-OMat, first guess at the structure, which DFT may not use (4 atoms): 7 s on 4 vCPUs (Intel Xeon).", "The learned potential PET-OMat, screening and relaxations of candidate slabs, 3 runs (at most 112 atoms): from 41 s (1 face) to 1.9 min (13 faces) on 16 vCPUs, summing to 3.4 min.", "r²SCAN relaxation in a fixed cell, 4 runs (cell with vacuum): from 9 s (12 atoms, 81 k-points, 4 steps) to 3.5 min (40 atoms, 30 k-points, 17 steps) on 16 vCPUs (AMD EPYC), summing to 4.7 min.", "r²SCAN single point, 4 runs: from 19 s (16 atoms, 140 k-points, cell with vacuum) to 92 s (40 atoms, 56 k-points, cell with vacuum) on 16 vCPUs (AMD EPYC), summing to 3.2 min.", "r²SCAN single point, 3 runs: from 12 s (4 atoms, 2,352 k-points) to 58 s (4 atoms, 2,464 k-points) on 4 vCPUs (AMD EPYC), summing to 96 s.", "r²SCAN single point (4 atoms, 2,660 k-points): 52 s on 4 vCPUs (AMD EPYC).", "r²SCAN single point, 2 runs: 15 s (8 atoms, 1,344 k-points) and 99 s (24 atoms, 112 k-points, cell with vacuum) on 16 vCPUs (AMD EPYC).", "r²SCAN relaxation in a fixed cell (24 atoms, 54 k-points, cell with vacuum, 6 steps): 3.5 min on 4 vCPUs (AMD EPYC).", "Together these used 3.9 vCPU-hours.", "These runs were for 5 cuts of its faces together."]}}